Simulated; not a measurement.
{"formula": "Mn5Cr(PO4)6", "space_group": "P1", "property": "refractive index and optical absorption", "method": {"name": "r²SCAN+U by independent particles, moved to HSE06's gap, without excitons, local fields, phonons or spin–orbit coupling", "program": "dft", "known_error": "We have no test on magnets, and in our tests on 54 other crystals with direct gaps over 1.2 eV, it missed the refractive index measured below the gap by 3% on average."}, "notes": ["The onsets share the error of HSE06's gap. In our tests on 44 magnetic insulators of 3d metals, HSE06 missed the measured gap, mostly an edge of absorption, by 0.7 eV on average, and was usually too wide.", "Coordinates of k are in the reciprocal axes of the conventional cell.", "The remaining notes are on the crystal's structure and ground state.", "In our tests on oxides, the gap in r²SCAN with a U missed measured ones by 0.5 eV on average, and was about as often too wide as too narrow.", "r²SCAN+U can choose the wrong magnetic order, or give one to a crystal that really has none.", "With a U, an order of the d orbitals can distort a crystal far more than it really does."], "caution": "Some of these results are doubtful; see the notes after them.", "values": {"refractive_index_at_long_wavelengths": 1.96, "electronic_permittivity": 3.84, "refractive_index_at_589_nm": 2.2, "refractive_index_at_589_nm_by_polarisation": {"at 26° from b": 2.11, "at 8° from c": 2.21, "at 45° from a": 2.28}, "birefringence_at_long_wavelengths": 0.079, "birefringence_at_589_nm": 0.172, "abbe_number": null, "onset_of_direct_absorption_at_1_per_μm_eV": 2.21, "onset_above_band_gap_eV": 0.16, "onset_of_direct_absorption_at_10_per_μm_eV": 2.61, "direct_absorption_at_589_nm_per_μm": 0.12, "efficiency_of_an_ideal_solar_cell_0.5_μm_thick_by_direct_absorption_percent": 17.0}, "structure": {"cell": {"a": 8.409, "b": 8.418, "c": 8.442, "alpha": 60.41, "beta": 60.43, "gamma": 89.83}, "sites": [["Mn", "1a", 0, 0, 0], ["Mn", "1a", 0.0679, 0.3527, 0.2971], ["Mn", "1a", 0.141, 0.7123, 0.5762], ["Mn", "1a", 0.4996, 0.4966, 0.0056], ["Mn", "1a", 0.5726, 0.8553, 0.2919], ["Cr", "1a", 0.6445, 0.2129, 0.5748], ["P", "1a", 0.3188, 0.1034, 0.0829], ["P", "1a", 0.3207, 0.4009, 0.494], ["P", "1a", 0.321, 0.814, 0.7908], ["P", "1a", 0.8141, 0.6009, 0.5112], ["P", "1a", 0.8205, 0.891, 0.7909], ["P", "1a", 0.8243, 0.3202, 0.0749], ["O", "1a", 0.0023, 0.6682, 0.4806], ["O", "1a", 0.0046, 0.4822, 0.8561], ["O", "1a", 0.0073, 0.8568, 0.6663], ["O", "1a", 0.1324, 0.0574, 0.1043], ["O", "1a", 0.1351, 0.2441, 0.6937], ["O", "1a", 0.1363, 0.8408, 0.9302], ["O", "1a", 0.3116, 0.2695, 0.1188], ["O", "1a", 0.3145, 0.6135, 0.9593], ["O", "1a", 0.3174, 0.4346, 0.2958], ["O", "1a", 0.3259, 0.797, 0.6125], ["O", "1a", 0.3262, 0.9333, 0.2724], ["O", "1a", 0.3293, 0.5974, 0.4714], ["O", "1a", 0.4998, 0.1519, 0.8723], ["O", "1a", 0.5033, 0.3677, 0.4756], ["O", "1a", 0.5033, 0.9739, 0.6602], ["O", "1a", 0.635, 0.355, 0.1085], ["O", "1a", 0.6353, 0.5239, 0.7408], ["O", "1a", 0.6387, 0.7327, 0.9062], ["O", "1a", 0.7856, 0.7632, 0.3462], ["O", "1a", 0.8045, 0.8995, 0.9766], ["O", "1a", 0.8106, 0.1266, 0.0959], ["O", "1a", 0.8345, 0.0872, 0.6148], ["O", "1a", 0.8363, 0.4385, 0.4733], ["O", "1a", 0.8398, 0.2989, 0.2581]], "relaxed_in": "r²SCAN+U (U = 1.7 eV on Mn and 1 eV on Cr)", "starting_structure": "a calculated one from the Materials Project"}, "ground_state": {"method": "r²SCAN+U", "program": "dft", "energy_above_hull_meV_per_atom": 48, "magnetic_order": "ferrimagnetic"}, "notes_on_the_results": {"notes": ["Every transition is moved up by 1.32 eV, which makes the least direct gap 2.09 eV, as in HSE06. The band gap in HSE06 is 2.05 eV, and without phonons nothing is absorbed between the two.", "The transition across r²SCAN+U's least direct gap, at a point near k = (0.01, 0.01, 0.34), is forbidden or nearly so: its Kane energy 2|p|²/m is under 0.01 eV. No transition at that point up to 3.0 eV higher has a mean Kane energy of 1 eV.", "Some polarisation reaches 1 per μm at 2.15 eV, and at 2.35 eV all of them do, a spread of 0.21 eV. The first polarisation lies at 44° from b and the last at 43° from c, 89° apart.", "Up to 9 eV, the mean ε₂, smoothed by 0.1 eV, has peaks of 3.3 at 2.7 eV, 1.8 at 3.9 eV, 2.3 at 5.7 eV and 1.9 at 6.9 eV.", "Light of 589 nm lies above the direct gap, so the index there is the real part of a complex one, which we haven't tested and which can change fast with the wavelength. The mean index rises by 0.3592 from 656 to 486 nm, for an Abbe number of 3.4, which doesn't count, since the crystal absorbs at or near those wavelengths.", "Sunlight (AM1.5G) offers 13.6 mA/cm² above the band gap of 2.05 eV, of which a film 500 nm thick on a mirror, with no reflection at its front, absorbs 10.6. With only the radiative loss of a perfect absorber with that gap, a film's efficiency would be 17.0%. That is as uncertain as the absorption near the edge.", "The shift exceeds the gap that it corrects, so the strength of the absorption near the edge is uncertain. Where that absorption is strong, the index is uncertain too, even at long wavelengths. In a magnet one shift for all transitions is crude, and those within an ion's own shell, which colour many such crystals, are missing.", "The remaining notes are on the crystal's structure and ground state.", "The crystal's relaxation began in space group R3 with 36 atoms in the primitive cell, and didn't keep that symmetry."]}, "run_times": {"this_property": ["HSE06 single point with band energies (36 atoms, 3×3×3 k-mesh, bands at 8 k-points, spin-polarised): 1.8 min on 32 vCPUs (AMD EPYC).", "r²SCAN+U single point with independent-particle optics (36 atoms, 144 k-points, 72-point k-mesh for the optics, 259 bands, k·p interpolation between the k-points, spin-polarised): 6.8 min on 16 vCPUs (AMD EPYC).", "r²SCAN+U single point with independent-particle optics (36 atoms, 144 k-points, 1 k-point for the optics, 75 empty bands, spin-polarised): 4.7 min on 16 vCPUs (AMD EPYC).", "Together these used 4.0 vCPU-hours."]}}